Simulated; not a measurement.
{"formula": "KCaF3", "space_group": "Pnma", "property": "band gap under pressure", "method": {"name": "r²SCAN, from cells of slightly less and more volume with the shape and atoms relaxed, at 0 K", "program": "dft", "known_error": "In our tests of r²SCAN on nine mostly stiff crystals without moments, the gap's dE/d ln V was on average 1.0 eV from the measured one and its dE/dP 7 meV per GPa, though a soft crystal's error per GPa can be many times that."}, "notes": ["The remaining notes are on the crystal's structure and ground state.", "The gap of a halide in r²SCAN is typically 25 to 35% too narrow, by our tests."], "caution": "The crystal's structure or ground state is in some doubt; see the notes after the results.", "structure": {"cell": {"a": 6.227, "b": 8.697, "c": 6.113}, "sites": [["K", "4c", 0.0422, 0.25, 0.4891], ["Ca", "4a", 0, 0, 0], ["F", "4c", 0.4719, 0.25, 0.5831], ["F", "8d", 0.2096, 0.5443, 0.708]], "relaxed_in": "r²SCAN", "starting_structure": "a calculated one from the Materials Project"}, "values": {"gap_slope_with_pressure_meV_per_GPa": 116, "gap_slope_with_log_volume_eV": -6.13, "least_direct_gap_slope_with_log_volume_eV": -6.19, "hydrostatic_bulk_modulus_GPa": 52.8}, "ground_state": {"method": "r²SCAN", "program": "dft", "energy_above_hull_meV_per_atom": 1, "band_gap_eV": 7.66, "magnetic_order": "none"}, "notes_on_the_results": {"notes": ["With 2% less and more volume (steps of 0.02 in ln V), and the shape and atoms relaxed, the pressure changes by +1.10 and −1.01 GPa, which is a bulk modulus of 52.8 GPa. Each 1% of volume changes a by 0.31%, b by 0.34% and c by 0.35%.", "The r²SCAN gap changes by +124 meV when squeezed and by −121 meV when stretched, so dE/d ln V is −6.13 eV and dE/dP is 116.0 meV per GPa.", "The least direct gap changes by +125 meV when squeezed and by −123 meV when stretched, so its dE/d ln V is −6.19 eV and its dE/dP is 117.2 meV per GPa.", "The remaining notes are on the crystal's structure and ground state.", "Learned potentials relaxed some other structures of this formula and put them higher, and DFT didn't calculate them, so one may still be lower."]}, "run_times": {"this_property": ["r²SCAN relaxation in a fixed cell, 6 runs (20 atoms, 120 k-points): from 13 s (1 step) to 22 s (4 steps) on 16 vCPUs (Intel Xeon), summing to 1.7 min.", "r²SCAN single point with band energies, 3 runs (20 atoms, 36 k-points, bands at 48 k-points): 8 to 12 s each on 16 vCPUs (Intel Xeon), summing to 31 s.", "Together these used 35 vCPU-minutes."]}}